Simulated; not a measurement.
{"material": "amorphous SiO₂/largely crystalline HfO₂ with an oxide layer of 50% Ge and 50% Mo", "family": "dipole layers between amorphous silica and largely crystalline hafnia", "design": {"dopant": "Mo", "codopant": "Ge", "share": 50}, "added_cations_1e14_per_cm2": {"Ge": 3.63, "Mo": 3.63}, "method": "Learned potentials made this structure. NEP89 quenched the two films, and PET-MAD relaxed them, and then, with every mass set to 25 u, melted the middle of the stack at 5000 K, held it at 3200 K for 4.5 ps, cooled it to 1400 K in 9 ps and then to 100 K, and relaxed it. r²SCAN at 500 eV (PAW, Γ point, dipole correction) then relaxed it for up to 12 steps, towards 0.12 eV/Å. Atoms tagged 0 stayed where the potentials put them, and those tagged 2 moved as one body. The undoped stacks' and crystalline oxides' values were calculated beforehand in the DFT code, with the same PAW files. A threshold shift is the vacuum step of a blank, which is the same stack with a layer of HfO₂, less this stack's.", "check_against_measurements": "This method missed its check: for six elements, differences between mean shifts were 0.32 V off, where 0.25 was allowed and predicting no change gives 0.44. That supports a large change's direction, and not its size. The other quantities are unchecked. No measured shift was compared for Ge. No measured shift was compared for Mo.", "limits": "There is no silicon channel, gate metal or fixed charge, and the layer was put at the interface by hand. The potentials have no explicit long-range electrostatics. PET-MAD's energies favour large dipoles more than r²SCAN's do, so it probably exaggerates differences between layers. The slab's free faces can set its gap. The melt's height is fixed by an assumed volume for each oxide, which the added thickness mostly repeats.", "note": "This is one small glass. Its step scatters from glass to glass by 0.6 to 1.2 V, depending on the layer, so only the mean of many is a prediction. A state's shares are as the DFT code divides it among the atoms, and another division would give other shares.", "zero_of_the_shifts": "The blank only adds HfO₂ to HfO₂, which should shift nothing, yet its vacuum step lies 0.26 ± 0.05 V from that of the stack with no layer, for an unknown cause. So the zero of these shifts is unsure by about that much, and those from the blank were mostly more negative than the measured ones.", "threshold_shift_of_all_cells_V": {"mean": -0.362, "standard_error": 0.067, "cells": 127, "mean_from_the_stack_with_no_layer": -0.097}, "r2SCAN": {"vacuum_step_hafnia_less_silica_eV": -1.395, "slab_gap_eV": 2.117, "highest_filled_state_shares": {"O": 0.95, "Si": 0.0, "Hf": 0.05, "Mo": 0.0, "Ge": 0.0}, "lowest_empty_state_shares": {"O": 0.4, "Si": 0.0, "Hf": 0.02, "Mo": 0.57, "Ge": 0.02}, "threshold_shift_V": -0.249, "largest_force_left_eV_per_angstrom": 0.07, "dopants": {"Ge": {"effective_coordination_number": 3.95, "oxygen_bond_angstrom": 1.747, "share_of_its_oxygens_on_Si": 0.21, "share_of_its_oxygens_on_Hf": 0.36}, "Mo": {"effective_coordination_number": 3.75, "oxygen_bond_angstrom": 1.765, "share_of_its_oxygens_on_Si": 0.06, "share_of_its_oxygens_on_Hf": 0.38}}, "Si_O_Si_bridges": 46, "oxygens_on_one_Si": 4, "O_O_bonds": 0}, "structure_from_the_learned_potentials": {"cell_angstrom": [10.5, 10.5, 30.0], "elements": "O Si Si O O Si Si O O Si O O Si O O O O O Si O O O O O O O O O Si O O Si O O O Si Si O O O Si O O O Si O O Si O O Si Si Si O Si O O O O Si O O Si Si Si O Si Si O O O O O O Hf O Hf Hf O O O O Hf Hf O Hf O O O O O O Hf Hf O O Hf Hf O O Hf O O Hf Hf O O O O Hf Hf O O Hf O O Hf O O O O O Hf O O Hf O Hf O Hf O O O O Hf O O O Hf O O O O Hf Mo Mo O Ge O O O O O O O O Ge Mo Mo Ge O O O O O O O O O O Ge O", "tags": "0111010000010110100011110101010100000000111101111010001110010101110110011122112221212211122212112211221222211112112111221212121112222212112211211111111111111111111111111111", "positions_angstrom": [[0.079, 10.281, 7.672], [7.134, 3.418, 12.588], [7.361, 6.377, 11.377], [1.104, 3.677, 9.791], [1.404, 2.57, 7.469], [6.979, 2.725, 9.129], [5.028, 10.358, 7.037], [2.867, 2.865, 5.358], [10.083, 4.404, 7.692], [9.795, 4.608, 6.081], [2.537, 8.238, 8.441], [6.921, 1.203, 9.76], [1.362, 2.436, 5.847], [8.79, 9.268, 11.863], [4.554, 0.985, 10.751], [9.0, 10.304, 5.513], [8.679, 6.955, 10.59], [5.268, 10.115, 8.616], [1.043, 3.939, 8.268], [8.203, 4.44, 5.73], [8.546, 9.23, 9.222], [6.013, 6.591, 10.467], [0.199, 2.725, 11.746], [0.31, 8.783, 10.106], [4.459, 1.349, 6.733], [9.738, 0.989, 10.013], [0.972, 0.906, 5.457], [3.291, 7.178, 11.41], [0.024, 10.211, 6.035], [1.632, 4.995, 12.022], [4.045, 9.175, 6.504], [4.674, 2.579, 11.051], [6.815, 3.069, 7.513], [0.403, 8.743, 5.514], [2.076, 5.134, 7.874], [9.358, 0.05, 8.725], [3.682, 5.298, 8.095], [0.218, 3.483, 5.32], [10.279, 6.094, 5.631], [7.656, 1.917, 5.394], [4.518, 6.183, 10.96], [2.54, 6.402, 14.093], [7.512, 4.858, 11.901], [3.117, 2.999, 11.263], [0.621, 7.326, 6.254], [3.915, 5.368, 9.702], [1.924, 1.889, 18.778], [5.76, 0.134, 10.08], [6.261, 9.57, 11.224], [2.228, 7.192, 6.043], [9.241, 8.497, 10.498], [4.264, 2.882, 6.204], [7.805, 0.562, 6.258], [8.265, 0.832, 7.804], [9.323, 2.32, 10.884], [5.628, 2.858, 12.349], [5.595, 3.299, 9.857], [6.435, 10.212, 6.254], [4.238, 3.925, 7.462], [1.764, 6.542, 11.569], [4.31, 6.599, 7.342], [1.22, 6.502, 10.055], [3.308, 7.849, 7.052], [1.57, 3.54, 11.312], [1.12, 7.784, 9.09], [8.434, 3.212, 9.755], [7.058, 3.302, 5.942], [7.271, 9.03, 12.403], [4.774, 5.49, 12.441], [5.545, 3.432, 5.325], [0.199, 7.421, 7.838], [8.23, 2.305, 12.123], [9.711, 7.608, 20.975], [3.0, 8.929, 19.857], [4.245, 3.754, 23.154], [0.363, 3.757, 24.628], [5.097, 8.79, 20.408], [7.293, 6.662, 18.147], [5.661, 5.509, 22.671], [3.131, 5.504, 22.866], [2.805, 0.253, 24.677], [3.85, 2.685, 16.396], [6.909, 2.003, 24.254], [10.24, 5.59, 20.413], [8.382, 5.504, 22.866], [6.91, 9.003, 24.255], [2.374, 8.965, 14.834], [1.746, 0.44, 20.757], [3.255, 0.924, 14.352], [8.054, 7.252, 24.678], [5.614, 3.757, 24.626], [5.658, 2.007, 22.669], [3.081, 5.346, 20.409], [1.66, 9.002, 24.256], [4.557, 3.896, 21.019], [9.711, 3.712, 21.087], [1.66, 5.503, 24.257], [4.246, 7.254, 23.156], [7.554, 4.983, 16.886], [3.082, 5.433, 18.479], [1.66, 2.003, 24.254], [0.364, 0.257, 24.628], [0.076, 0.1, 16.514], [9.497, 3.754, 23.154], [9.496, 7.256, 23.155], [0.363, 7.258, 24.63], [0.409, 2.008, 22.671], [8.216, 5.75, 19.814], [4.938, 9.636, 18.537], [10.34, 8.622, 17.088], [6.487, 5.184, 20.696], [3.132, 9.003, 22.866], [1.584, 6.755, 20.551], [0.576, 2.201, 20.518], [8.055, 0.253, 24.677], [4.857, 1.7, 18.877], [6.362, 0.421, 17.951], [1.704, 3.907, 20.62], [2.804, 7.251, 24.679], [3.131, 2.006, 22.865], [7.11, 3.391, 20.425], [8.381, 9.005, 22.866], [1.119, 8.843, 20.667], [2.806, 3.753, 24.68], [4.42, 7.012, 21.075], [9.495, 0.255, 23.153], [4.496, 0.246, 21.04], [5.804, 2.006, 20.596], [6.922, 8.179, 19.787], [4.245, 0.255, 23.154], [5.613, 0.258, 24.627], [0.411, 5.508, 22.672], [8.382, 2.005, 22.864], [5.613, 7.257, 24.63], [8.62, 9.439, 19.729], [0.41, 9.007, 22.67], [8.139, 10.083, 17.845], [2.654, 3.39, 13.985], [6.91, 5.503, 24.256], [5.66, 9.007, 22.672], [5.723, 5.792, 19.036], [9.983, 2.081, 18.625], [8.056, 3.753, 24.679], [3.25, 0.386, 19.303], [3.381, 10.27, 15.539], [7.612, 3.448, 15.998], [6.795, 7.734, 16.416], [4.277, 6.238, 13.954], [7.13, 7.413, 12.614], [1.485, 7.597, 17.397], [1.211, 2.627, 16.199], [4.578, 5.085, 15.228], [6.982, 0.458, 19.916], [1.737, 5.091, 16.161], [5.224, 10.009, 15.877], [4.893, 7.844, 14.227], [1.594, 5.888, 17.709], [0.684, 1.547, 17.4], [3.071, 3.933, 15.529], [1.292, 7.627, 14.217], [9.018, 7.674, 18.14], [0.881, 7.554, 12.51], [7.198, 3.657, 14.208], [0.156, 9.429, 19.013], [9.564, 0.197, 21.036], [0.189, 5.288, 18.524], [6.701, 2.133, 16.78], [10.399, 7.816, 15.171], [7.037, 9.585, 13.919], [2.618, 0.233, 17.096], [6.174, 8.629, 15.125], [9.201, 2.917, 16.019]]}, "structure_after_r2SCAN": {"cell_angstrom": [10.5, 10.5, 30.0], "elements": "O Si Si O O Si Si O O Si O O Si O O O O O Si O O O O O O O O O Si O O Si O O O Si Si O O O Si O O O Si O O Si O O Si Si Si O Si O O O O Si O O Si Si Si O Si Si O O O O O O Hf O Hf Hf O O O O Hf Hf O Hf O O O O O O Hf Hf O O Hf Hf O O Hf O O Hf Hf O O O O Hf Hf O O Hf O O Hf O O O O O Hf O O Hf O Hf O Hf O O O O Hf O O O Hf O O O O Hf Mo Mo O Ge O O O O O O O O Ge Mo Mo Ge O O O O O O O O O O Ge O", "tags": "0111010000010110100011110101010100000000111101111010001110010101110110011122112221212211122212112211221222211112112111221212121112222212112211211111111111111111111111111111", "positions_angstrom": [[0.079, 10.281, 7.672], [7.146, 3.385, 12.592], [7.379, 6.34, 11.365], [1.122, 3.66, 9.786], [1.404, 2.57, 7.469], [6.98, 2.712, 9.129], [5.028, 10.358, 7.037], [2.867, 2.865, 5.358], [10.083, 4.404, 7.692], [9.795, 4.608, 6.081], [2.537, 8.238, 8.441], [6.926, 1.189, 9.761], [1.362, 2.436, 5.847], [8.796, 9.238, 11.857], [4.566, 0.96, 10.768], [9.0, 10.304, 5.513], [8.69, 6.932, 10.574], [5.268, 10.115, 8.616], [1.043, 3.939, 8.268], [8.203, 4.44, 5.73], [8.554, 9.225, 9.22], [6.03, 6.55, 10.46], [0.2, 2.718, 11.737], [0.313, 8.767, 10.106], [4.459, 1.349, 6.733], [9.75, 0.98, 10.011], [0.972, 0.906, 5.457], [3.318, 7.16, 11.403], [0.024, 10.211, 6.035], [1.647, 4.977, 12.003], [4.045, 9.175, 6.504], [4.682, 2.554, 11.059], [6.815, 3.069, 7.513], [0.403, 8.743, 5.514], [2.076, 5.134, 7.874], [9.358, 0.05, 8.725], [3.682, 5.298, 8.095], [0.218, 3.483, 5.32], [10.279, 6.094, 5.631], [7.656, 1.917, 5.394], [4.534, 6.152, 10.955], [2.539, 6.33, 14.056], [7.529, 4.824, 11.902], [3.125, 2.976, 11.262], [0.621, 7.326, 6.254], [3.925, 5.351, 9.695], [1.987, 1.728, 18.793], [5.767, 0.117, 10.084], [6.272, 9.544, 11.222], [2.228, 7.192, 6.043], [9.246, 8.476, 10.488], [4.264, 2.882, 6.204], [7.805, 0.562, 6.258], [8.265, 0.832, 7.804], [9.328, 2.307, 10.878], [5.64, 2.831, 12.355], [5.597, 3.274, 9.86], [6.435, 10.212, 6.254], [4.238, 3.925, 7.462], [1.791, 6.525, 11.56], [4.31, 6.599, 7.342], [1.243, 6.494, 10.047], [3.308, 7.849, 7.052], [1.581, 3.518, 11.312], [1.124, 7.776, 9.09], [8.439, 3.195, 9.749], [7.058, 3.302, 5.942], [7.28, 8.99, 12.397], [4.771, 5.431, 12.417], [5.545, 3.432, 5.325], [0.199, 7.421, 7.838], [8.235, 2.272, 12.112], [9.776, 7.463, 20.949], [3.065, 8.763, 19.834], [4.324, 3.581, 23.144], [0.442, 3.584, 24.619], [5.144, 8.619, 20.39], [7.359, 6.494, 18.13], [5.739, 5.336, 22.661], [3.21, 5.331, 22.856], [2.884, 0.08, 24.667], [3.867, 2.591, 16.383], [6.988, 1.83, 24.245], [10.312, 5.434, 20.397], [8.461, 5.331, 22.856], [6.988, 8.829, 24.245], [2.389, 8.881, 14.812], [1.822, 0.266, 20.76], [3.348, 0.817, 14.358], [8.133, 7.079, 24.668], [5.693, 3.584, 24.616], [5.737, 1.834, 22.659], [3.15, 5.2, 20.379], [1.739, 8.828, 24.246], [4.627, 3.73, 21.006], [9.787, 3.546, 21.071], [1.738, 5.33, 24.247], [4.325, 7.081, 23.146], [7.648, 4.784, 16.914], [3.132, 5.373, 18.45], [1.738, 1.83, 24.244], [0.443, 0.084, 24.618], [0.129, 0.008, 16.485], [9.576, 3.581, 23.144], [9.575, 7.082, 23.145], [0.442, 7.085, 24.621], [0.488, 1.834, 22.661], [8.281, 5.595, 19.813], [4.999, 9.484, 18.521], [10.33, 8.53, 17.07], [6.558, 5.016, 20.681], [3.211, 8.83, 22.856], [1.653, 6.604, 20.549], [0.644, 2.047, 20.511], [8.134, 0.079, 24.667], [4.924, 1.537, 18.864], [6.426, 0.264, 17.938], [1.767, 3.768, 20.58], [2.883, 7.078, 24.669], [3.21, 1.832, 22.855], [7.18, 3.223, 20.403], [8.46, 8.831, 22.856], [1.171, 8.702, 20.653], [2.884, 3.58, 24.67], [4.499, 6.834, 21.062], [9.574, 0.082, 23.143], [4.57, 0.078, 21.023], [5.871, 1.85, 20.586], [6.966, 8.023, 19.753], [4.324, 0.081, 23.144], [5.692, 0.085, 24.617], [0.489, 5.335, 22.662], [8.46, 1.832, 22.855], [5.692, 7.084, 24.62], [8.673, 9.277, 19.72], [0.489, 8.834, 22.66], [8.199, 9.907, 17.81], [2.617, 3.257, 13.971], [6.989, 5.33, 24.246], [5.739, 8.834, 22.662], [5.793, 5.615, 19.02], [10.045, 1.942, 18.622], [8.134, 3.58, 24.669], [3.322, 0.218, 19.292], [3.443, 10.139, 15.522], [7.665, 3.274, 15.982], [6.864, 7.567, 16.381], [4.269, 6.146, 13.947], [7.145, 7.371, 12.6], [1.498, 7.512, 17.356], [1.258, 2.555, 16.238], [4.569, 4.964, 15.187], [7.066, 0.307, 19.896], [1.767, 5.017, 16.134], [5.276, 9.857, 15.897], [4.909, 7.741, 14.236], [1.638, 5.812, 17.682], [0.756, 1.419, 17.403], [3.057, 3.809, 15.507], [1.299, 7.556, 14.206], [9.075, 7.509, 18.133], [0.904, 7.532, 12.496], [7.236, 3.596, 14.212], [0.211, 9.299, 18.987], [9.648, 0.008, 21.027], [0.261, 5.167, 18.512], [6.716, 1.962, 16.723], [10.4, 7.729, 15.153], [7.049, 9.507, 13.924], [2.666, 0.12, 17.067], [6.223, 8.492, 15.116], [9.235, 2.691, 15.966]]}, "run_times": ["melt and quench of 2 cells with the learned potential PET-MAD, 64 runs (172 atoms): 2,213 to 8,244 s each on 4 vCPUs (AMD EPYC, Intel Xeon).", "r²SCAN relaxation, 128 runs (172 atoms): 115 to 1,035 s each on 16 vCPUs (AMD EPYC, Intel Xeon).", "HSE06 single point, 4 runs (172 atoms): 483 to 725 s each on 16 vCPUs (AMD EPYC, Intel Xeon)."]}